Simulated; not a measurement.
{"formula": "InTiF5", "space_group": "Immm", "property": "refractive index and optical absorption", "method": {"name": "r²SCAN+U by independent particles, moved to HSE06's gap, without excitons, local fields, phonons or spin–orbit coupling", "program": "dft", "known_error": "In our tests on 54 crystals with direct gaps over 1.2 eV, it missed the refractive index measured below the gap by 3% on average, while Abbe numbers were about a quarter too high, and absorption near the edge was often only half the measured."}, "notes": ["The onsets share the error of HSE06's gap. We have no test on such crystals, and in our tests on other compounds of early transition metals HSE06 was usually wider than the measured gap, mostly an edge of absorption, by 0.4 to 1.0 eV.", "Coordinates of k are in the reciprocal axes of the conventional cell.", "The remaining notes are on the crystal's structure and ground state.", "In our tests on five chlorides and bromides, the gap in r²SCAN with a U was up to 1.5 eV too narrow. We have tested no fluoride, whose gap may be several eV too narrow."], "caution": "Some of these results are doubtful; see the notes after them.", "structure": {"cell": {"a": 3.913, "b": 7.67, "c": 8.95}, "sites": [["In", "2a", 0, 0, 0], ["Ti", "2c", 0.5, 0.5, 0], ["F", "2d", 0.5, 0, 0.5], ["F", "4h", 0, 0.2421, 0.5], ["F", "4i", 0, 0, 0.2949]], "relaxed_in": "r²SCAN+U (U = 1.4 eV on Ti)", "starting_structure": "a calculated one from the Alexandria database"}, "values": {"refractive_index_at_long_wavelengths": 1.71, "electronic_permittivity": 2.91, "refractive_index_at_589_nm": 1.78, "refractive_index_at_589_nm_by_polarisation": {"along a": 1.75, "along b": 1.85, "along c": 1.74}, "birefringence_at_long_wavelengths": 0.075, "birefringence_at_589_nm": 0.109, "abbe_number": null, "onset_of_direct_absorption_at_1_per_μm_eV": 3.03, "onset_above_band_gap_eV": 0.64, "onset_of_direct_absorption_at_10_per_μm_eV": 3.2, "direct_absorption_at_589_nm_per_μm": 0, "efficiency_of_an_ideal_solar_cell_0.5_μm_thick_by_direct_absorption_percent": 3.0}, "ground_state": {"method": "r²SCAN+U", "program": "dft", "energy_above_hull_meV_per_atom": 85, "magnetic_order": "none"}, "notes_on_the_results": {"notes": ["Every transition is moved up by 0.78 eV, which makes the least direct gap 3.03 eV, as in HSE06. The band gap in HSE06 is 2.38 eV, and without phonons nothing is absorbed between the two.", "The transition across r²SCAN+U's least direct gap, at the zone-boundary point k = (0.5, 0, 0.5), is weak: its Kane energy 2|p|²/m is 0.43 eV, as a mean over polarisations (0.00 along a, 1.3 along b and 0.00 along c). The first transition at that point whose mean Kane energy is 1 eV or more lies 1.20 eV higher.", "Some polarisation reaches 1 per μm at 3.03 eV, and at 3.46 eV all of them do, a spread of 0.43 eV. By axis, it is first reached at 3.13 eV along a, 3.03 eV along b and 3.46 eV along c.", "Up to 10 eV, the mean ε₂, smoothed, has peaks of 1.8 at 3.4 eV, 1.6 at 4.9 eV, 7.1 at 7.0 eV and 1.9 at 7.7 eV.", "The mean index rises by 0.0769 from 656 to 486 nm, for an Abbe number of 10.2, which doesn't count, since with phonons the crystal would absorb some of that light across its indirect gap.", "Sunlight (AM1.5G) offers 7.7 mA/cm² above the band gap of 2.38 eV, of which a film 500 nm thick on a mirror, with no reflection at its front, absorbs 1.6 by direct transitions. With only the radiative loss of a perfect absorber with that gap, a film's efficiency would be 3.0%. With so indirect a gap a real film also absorbs with a phonon's help, as silicon does, and could be far more efficient.", "The remaining notes are on the crystal's structure and ground state.", "The crystal's relaxation began in space group Imm2 with 7 atoms in the primitive cell, and ended within 0.03 Å of the higher symmetry of space group Immm."]}, "run_times": {"this_property": ["HSE06 single point with band energies (7 atoms, 81 k-points, bands at 6 k-points): 17 s on 16 vCPUs (AMD EPYC).", "r²SCAN+U single point with independent-particle optics, 2 runs (7 atoms, 320 k-points): 26 s (1 k-point for the optics, 17 empty bands) and 5.4 min (32 empty bands) on 4 vCPUs (AMD EPYC).", "Together these used 28 vCPU-minutes."]}}